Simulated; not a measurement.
{"material": "amorphous Ge₄₆Sb₁₉As₅Te₃₀", "nominal_atomic_percent": {"As": 5.0, "Ge": 46.0, "Sb": 19.0, "Te": 30.0}, "how_its_cells_were_made": "A learned potential (a NEP) cooled 6 melts of about 100 atoms (starting temperature 1200 K) at 0.7 K/ps, under 0.3 GPa, and another, PET-MAD, annealed them. VASP, in r²SCAN+rVV10 without spin, then relaxed each glass's atoms and volume at 0 K. The melts were cooled under a load, which was chosen to bring six trial glasses near their measured densities. So fast a quench leaves more disorder than a real glass has, and the composition may really crystallise or unmix.", "cell": "Number 6 of 6. One cell's values scatter about the glass's.", "atoms_in_the_cell": {"As": 5, "Ge": 46, "Sb": 19, "Te": 30}, "structure": {"method": "A learned potential's quench, last relaxed in r²SCAN+rVV10 by our DFT code.", "cubic_cell_side_angstrom": 14.425, "positions_angstrom": {"As": [[12.78, 5.42, 4.11], [6.27, 7.24, 4.82], [7.29, 5.39, 9.71], [9.36, 13.35, 12.99], [1.71, 8.88, 7.1]], "Ge": [[8.02, 0.3, 2.29], [10.9, 9.75, 10.6], [3.5, 0.66, 10.75], [9.12, 10.4, 7.33], [4.13, 7.12, 8.36], [0.62, 11.54, 13.04], [1.02, 4.49, 6.72], [1.05, 8.9, 12.64], [12.8, 14.34, 14.34], [2.84, 10.19, 9.09], [12.84, 11.15, 6.22], [7.86, 3.55, 0.23], [2.57, 2.55, 2.68], [4.22, 10.67, 14.4], [9.39, 1.82, 1.01], [1.63, 2.27, 14.32], [13.77, 12.17, 2.73], [13.81, 3.4, 5.09], [11.66, 8.82, 0.68], [6.37, 13.56, 0.86], [9.74, 8.8, 5.54], [0.3, 12.22, 4.99], [13.3, 0.12, 2.39], [13.96, 2.22, 10.31], [3.99, 10.33, 3.96], [10.66, 0.9, 13.54], [2.23, 10.8, 5.66], [7.88, 9.2, 13.14], [0.87, 0.19, 5.45], [3.16, 11.58, 1.99], [9.28, 13.44, 10.55], [0.37, 1.72, 3.55], [8.84, 9.17, 9.43], [5.15, 11.33, 10.28], [2.8, 4.35, 11.34], [6.76, 13.29, 10.51], [6.11, 8.14, 7.15], [13.85, 5.31, 1.9], [10.39, 8.89, 12.94], [0.91, 11.14, 1.15], [6.49, 1.78, 3.53], [11.44, 0.78, 3.91], [8.94, 5.8, 0.05], [8.14, 7.14, 8.23], [14.12, 10.0, 7.94], [6.83, 9.52, 10.9]], "Sb": [[4.87, 14.28, 4.37], [7.04, 0.14, 12.89], [7.94, 8.87, 3.55], [6.52, 10.85, 7.17], [13.36, 6.34, 10.82], [13.93, 7.45, 0.2], [11.64, 12.28, 10.07], [6.5, 11.24, 4.35], [10.8, 12.47, 7.3], [11.34, 10.96, 2.4], [3.23, 1.07, 6.39], [7.39, 2.93, 12.09], [11.81, 2.07, 6.23], [12.15, 9.2, 4.54], [10.29, 2.81, 11.71], [3.85, 14.14, 1.67], [7.87, 5.08, 3.9], [5.86, 3.92, 2.0], [10.69, 3.16, 2.84]], "Te": [[12.95, 4.37, 8.9], [0.54, 11.57, 9.81], [0.58, 0.03, 12.91], [7.72, 2.86, 5.58], [2.12, 2.58, 9.33], [12.35, 11.82, 13.55], [5.58, 7.13, 10.8], [5.24, 4.63, 8.23], [3.4, 12.35, 7.4], [12.27, 8.27, 8.84], [4.02, 7.73, 3.55], [12.48, 3.47, 0.65], [0.3, 3.96, 12.49], [9.8, 6.28, 6.41], [3.52, 8.34, 13.5], [10.04, 6.4, 12.17], [3.82, 12.35, 12.46], [13.69, 0.49, 7.58], [10.44, 6.8, 1.94], [10.07, 1.26, 9.43], [1.58, 7.38, 10.49], [0.88, 8.74, 2.25], [5.81, 0.91, 9.23], [3.23, 3.65, 5.1], [6.84, 10.89, 0.65], [0.2, 6.75, 5.45], [9.39, 13.51, 4.13], [6.72, 7.18, 14.42], [1.99, 4.94, 1.58], [4.02, 2.33, 12.96]]}}, "density": {"method": "The volume that VASP's r²SCAN+rVV10 gave after the learned potential's quench.", "known_error": "It was about 4% under the measured density in 32 chalcogenide glasses and films.", "g_per_cm3": 5.45}, "thermal_conductivity": {"method": "Calculated by the harmonic theory of Allen and Feldman, in r²SCAN+rVV10 without spin, by our plane-wave PAW DFT code. That relaxed the cell's atoms again at its volume, to 0.003 eV/Å, and found its force constants by perturbation theory, at 300 eV and Γ. They were interpolated to 4×4×4 wavevectors. The long-ranged forces of the Born charges are left out in this cell, where the filled and empty levels at that k-point, which may be a defect's, lie within 0.5 eV, and the levels there are smeared by 0.05 eV. A mode's diffusivity sums its couplings to the others by the heat flux, and we gave that sum's delta function a Gaussian's standard deviation of 0.39 meV, which is four spacings of the lower half of the modes. The modes have Bose–Einstein statistics, and the structure is frozen at every temperature. Anharmonicity, the long free paths of sound waves, any electrons' heat and a film's interfaces are left out.", "known_error": "It usually reads low, and it failed its check on changes. For about 35 chalcogenide glasses and films at room temperature, it gave a median of about 0.75 of the measured value, and 0.6 to 1.15 for eight in ten. Most bulk selenides read about 0.7, as did Ge₂Sb₂Te₅, the best-measured film, while one laboratory's films and two Te-rich glasses mostly read high. It followed the changes among bulk Ge–Ga–Se glasses, but among like tellurides it did worse than assuming none. Other temperatures are unchecked, and many such glasses soften or crystallise below 600 K.", "at_300_k_w_per_m_k": 0.155, "along_x_y_and_z_at_300_k_w_per_m_k": [0.158, 0.154, 0.155], "by_temperature_w_per_m_k": {"100 K": 0.142, "150 K": 0.15, "200 K": 0.153, "250 K": 0.155, "300 K": 0.155, "400 K": 0.156, "500 K": 0.157, "600 K": 0.157}}, "run_times": ["r²SCAN+rVV10 relaxation, perturbation theory and Allen–Feldman sums in our DFT code (100 atoms): 841 s on 16 vCPUs (AMD EPYC)."]}